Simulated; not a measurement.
{"formula": "La2Ni3As4", "space_group": "P-4m2", "property": "electric field gradients and quadrupole couplings", "method": {"name": "r²SCAN", "program": "our DFT code", "known_error": "In our tests on 74 crystals, 83 quadrupole couplings of various elements lay typically 10% from the measured ones, and within 25% four times in five, though small ones can be far off."}, "notes": ["The gradients are for atoms at rest. Vzz is the tensor's principal value of largest size. A coupling is the size of eQVzz/h, for the isotope's tabulated quadrupole moment Q (Stone, IAEA, INDC(NDS)-0833, 2021). A site's number counts its element's sites in the structure's order."], "caution": "Some of these results are doubtful; see the notes after them.", "values": {"sites": {"La": {"Vzz_1e21_V_per_m2": -0.55, "asymmetry": 0.78, "isotope": "139La", "quadrupole_coupling_size_MHz": 2.75, "highest_NQR_line_MHz": 0.55}, "Ni1": {"Vzz_1e21_V_per_m2": 1.56, "asymmetry": 0.0, "isotope": "61Ni", "quadrupole_coupling_size_MHz": 6.11, "highest_NQR_line_MHz": 3.05}, "Ni2": {"Vzz_1e21_V_per_m2": 0.88, "asymmetry": 0.0, "isotope": "61Ni", "quadrupole_coupling_size_MHz": 3.46, "highest_NQR_line_MHz": 1.73}, "Ni3": {"Vzz_1e21_V_per_m2": 1.66, "asymmetry": 0.0, "isotope": "61Ni", "quadrupole_coupling_size_MHz": 6.49, "highest_NQR_line_MHz": 3.25}, "As1": {"Vzz_1e21_V_per_m2": 20.1, "asymmetry": 0.14, "Vzz_axis": "along c", "isotope": "75As", "quadrupole_coupling_size_MHz": 151, "highest_NQR_line_MHz": 75.8}, "As2": {"Vzz_1e21_V_per_m2": 16.0, "asymmetry": 0.17, "Vzz_axis": "along c (towards a neighbouring As)", "isotope": "75As", "quadrupole_coupling_size_MHz": 120, "highest_NQR_line_MHz": 60.5}}}, "structure": {"cell": {"a": 4.149, "c": 9.754}, "sites": [["La", "2g", 0, 0.5, 0.2634], ["Ni", "1a", 0, 0, 0], ["Ni", "1b", 0.5, 0.5, 0], ["Ni", "1c", 0.5, 0.5, 0.5], ["As", "2g", 0, 0.5, 0.6138], ["As", "2g", 0, 0.5, 0.8842]], "relaxed_in": "r²SCAN", "starting_structure": "a calculated one, made by putting other elements into a structure from the Materials Project or the Crystallography Open Database and relaxing it with the learned potential PET-OMat"}, "ground_state": {"method": "r²SCAN", "program": "our DFT code", "energy_above_hull_meV_per_atom": 32, "magnetic_order": "none"}, "notes_on_the_results": {"notes": ["By Löwdin's projections, As1's p orbital along the axis of Vzz holds 1.04 electrons, and the two across it 1.33 each on average; As2's p orbital along the axis of Vzz holds 1.08 electrons, and the two across it 1.33 each on average. These counts move charge from anions to cations, so they compare only between sites with like neighbours, and to about 0.03 electron. In our tests such counts followed large changes of a gradient, but not always those of about 10%.", "The gradient at Ni1, Ni2 and Ni3 is less sure than the known error says. In our repeats of gradients over 0.3 × 10²¹ V/m² that passed our other checks, our DFT code's and VASP's sizes differed by over a quarter at 17 of 48 sites of Ni and 12 of 44 of Ir, against 4% of all others.", "At La, Ni1, Ni2 and Ni3, a coarser mesh of k-points may change the gradient by up to a quarter, or by 0.04 × 10²¹ V/m² where it is small."]}, "run_times": {"this_property": ["Our DFT code, r²SCAN single point with electric field gradients (9 atoms, 2,352 k-points): 39 s on 16 vCPUs (AMD EPYC).", "Our DFT code, r²SCAN single point with electric field gradients (9 atoms, 1,152 k-points): 61 s on 4 vCPUs (AMD EPYC).", "Our DFT code, r²SCAN single point (9 atoms, 576 k-points): 37 s on 4 vCPUs (AMD EPYC).", "Together these used 17 vCPU-minutes."]}}